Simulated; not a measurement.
{"fragment": "CH3CH2CHC", "formula": "C4H6", "face": "tetragonal MoSi₂(110)", "about": "Part of a network of reactions for the thermal atomic layer deposition of MoSi2 on itself. The slab was cut from the crystal at rev-vdW-DF2's lattice (a = 3.215, c = 7.867 Å), and is 6.8 Å thick, with its lowest 50% of atoms held and Mo and Si outermost. In rev-vdW-DF2 its surface energy is 8% above that of the lowest face that was tried, (112), at chemical potentials midway between those of the film's equilibria with its two neighbouring solids. In rev-vdW-DF2's tests of this slab with Cl, CO and an adatom, a finer k-mesh than the energies' moved an energy of adsorption by up to 0.005 eV (0.2%), a wider cell (where the site was the same) by 0.007 eV (0.3%), and more held layers by 0.04 eV (2.1%), where the percentages are of those energies' mean size. The film is taken to be this form of the crystal, though it may grow in another, or be amorphous.", "method": "Plane-wave PAW DFT. rev-vdW-DF2 made the structures and vibrations, from starts that learned potentials proposed, and r²SCAN+rVV10, optB88-vdW and RPBE are single points on those structures. optB88-vdW is close kin to rev-vdW-DF2, so their agreement shows little, and RPBE has no dispersion, so it binds large fragments too weakly. A star marks what is adsorbed. Each fragment is alone in its cell on a clean face, where a film that grows is crowded and rough. Energies are electronic, with no zero-point energy unless they say so. The slab is Mo28Si56, with its lowest 42 atoms held, in a cell of 1.25 nm² by 25 Å, with a dipole correction. Its k-mesh is 2×2 shifted for structures and 3×3 for energies, which are extrapolated from a Gaussian smearing of 0.2 eV. Each energy had a search for lower electronic states. rev-vdW-DF2's also tested for a magnet, and the other methods have spin only where it found one. Free molecules and solids were relaxed in rev-vdW-DF2 too, in cells and meshes of their own, and each method has one cutoff for them and the slab. Atoms count as bonded within 1.22 times the sum of their covalent radii plus 0.1 Å, and hollows of different stacking aren't told apart. Wavenumbers are with the slab held still, so by the reduced mass the stretch of a bond to one of its atoms is too low, by up to about half where that atom is much the lighter.", "search": "The learned potential PET-MAD relaxed 112 starts, which were made by docking it at random sites. It then tried 64 changes to the lowest. Another learned potential relaxed 144 more starts. DFT relaxed 5 of the proposed structures.", "known_errors": ["Against 9 binding energies of H, O and small molecules on Ru, Rh and Ir, derived from measurements, the mean absolute error was 0.33 eV (29% of the mean size) in rev-vdW-DF2, 0.49 (43%) in r²SCAN+rVV10, 0.33 (29%) in optB88-vdW and 0.29 (25%) in RPBE. In rev-vdW-DF2, all of them were too strong. RPBE's error is mostly that of NH₃ and two alkanes, which it binds too weakly or not at all. In rev-vdW-DF2, 7 differences between them of over 0.2 eV (0.61 on average) were 25% off, and 100% had the right sign. So rev-vdW-DF2 missed our pass mark (0.2 eV and 25%, with differences under 50% off and 85% right in sign). Trends between faces are barely tested. No measured case had a halogen, a precursor or a large ligand, or was on Mo or a compound.", "A random 75 early fragments were searched again, about three times as hard and from another seed. In rev-vdW-DF2 that found a state over 0.1 eV lower (3% of a mean formation energy) in 6 of them, by at most 0.8 eV. The larger ones among them had had about 50 to 65 starts on PET-MAD, where later ones have 112."], "formation_energy_eV": {"reaction": "4 CH4(g) → CH3CH2CHC* + 5 H2(g)", "rev-vdW-DF2": 2.54, "r²SCAN+rVV10": 2.93, "optB88-vdW": 2.52, "RPBE": 3.8, "range": "1.28 eV, 43% of their mean size (0.41 eV without RPBE)", "signs": "agree"}, "in_rev-vdW-DF2": {"bonded": "C to 1 Mo and 2 Si; C to 1 Mo", "bonds_to_the_slab_Å": {"C1–Si(s)": [1.88, 1.88], "C1–Mo(s)": [2.29], "C2–Mo(s)": [2.45]}, "own_bonds_Å": {"C1–C2": 1.41, "C2–C4": 1.51, "C4–C7": 1.53}, "bader_charge_e": -1.63, "bader_charges_e": {"C1": -1.55, "C2": -0.14, "C4": 0.06, "C7": 0.03}, "work_function_eV": {"clean": 4.45, "with_it": 4.29}, "d_band_centre_of_the_bonded_atoms_when_clean_eV": -0.11, "largest_move_of_a_slab_atom_Å": 0.12, "wavenumbers_cm-1": "58 84 138 196 225 256 365 444 526 659 754 799 876 1011 1044 1092 1221 1228 1285 1357 1392 1411 1437 1444 2875 2918 2930 2957 2990 3007", "poses_and_their_eV_above_it_on_the_structures_mesh": [["C to 1 Mo and 2 Si; C to 1 Mo", 0.0], ["C to 1 Mo and 2 Si; C to 1 Mo", 0.04], ["C to 2 Mo and 2 Si; C to 1 Mo", 0.12], ["C to 2 Mo and 2 Si; C to 1 Mo", 0.14]], "structure_Å": "C1 0.00 0.00 1.20; C2 -0.24 -0.95 2.21; H3 -1.27 -1.00 2.62; C4 0.82 -1.47 3.15; H5 0.86 -0.76 4.01; H6 1.81 -1.41 2.67; C7 0.57 -2.87 3.69; H8 -0.43 -2.94 4.15; H9 0.61 -3.62 2.87; H10 1.31 -3.15 4.44; Si(s) 1.45 0.17 0.02; Si(s) -1.26 0.70 -0.01; Mo(s) -0.36 -1.89 -0.05"}, "run_times": ["a search for a fragment's poses with the learned potential PET-MAD (94 atoms): 524 s on 16 vCPUs (AMD EPYC).", "relaxations with a learned potential, and not DFT (94 atoms): 31 s on one shared H100.", "rev-vdW-DF2 relaxation of a slab, 6 runs (84 to 94 atoms): 23 to 344 s each on 16 vCPUs (AMD EPYC, Intel Xeon).", "rev-vdW-DF2 single point on a slab, with a search for lower electronic states, 3 runs (84 to 94 atoms): 23 to 313 s each on 16 vCPUs (AMD EPYC).", "r²SCAN+rVV10 single point on a slab, with a search for lower electronic states, 2 runs (84 to 94 atoms): 89 to 274 s each on 16 vCPUs (AMD EPYC, Intel Xeon).", "optB88-vdW single point on a slab, with a search for lower electronic states, 2 runs (84 to 94 atoms): 34 to 61 s each on 16 vCPUs (AMD EPYC).", "RPBE single point on a slab, with a search for lower electronic states, 2 runs (84 to 94 atoms): 37 to 50 s each on 16 vCPUs (AMD EPYC, Intel Xeon).", "rev-vdW-DF2 force constants of an adsorbate by finite differences in the DFT code, 2 runs (94 atoms): 441 to 532 s each on 16 vCPUs (AMD EPYC)."]}